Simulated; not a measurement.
{"formula": "Na3Nd2HoSe6", "space_group": "C2/m", "property": "effective masses", "method": {"name": "r²SCAN+rVV10 without spin–orbit coupling or phonons, as the bare bands' conductivity masses, averaged over each edge's carriers at 300 K", "program": "Our DFT code and BoltzTraP2 26.3.1", "known_error": "We have no test with 4f electrons in the core, and in our tests against HSE06 with spin–orbit coupling, r²SCAN's mean masses were 8% off for the electrons of 12 semiconductors and 13% off for the holes of nine, which were mostly too light."}, "notes": ["A carrier's mass is the harmonic mean over directions.", "The distance to the next band is the least at one k-point, among the states within 0.1 eV of the edge.", "Real 4f levels, which are left out, can lie within the gap, and then take the place of a band edge.", "Coordinates of k are in the reciprocal axes of the conventional cell.", "The remaining notes are on the crystal's structure and ground state.", "Nd and Ho are calculated as trivalent, with their 4f electrons held in the core, so those moments and levels are left out. Their PAW files are pslibrary's, regenerated with an added f projector that was set by agreement with VASP.", "The gap in r²SCAN+rVV10 is usually too narrow, but the 4f levels that are left out, above all Pr's and Tb's, can really lie inside a wide gap, and make the real one narrower still."], "values": {"electron_mass_mₑ": 0.5, "electron_masses_by_direction_mₑ": {"along a": 0.45, "along b": 0.45, "normal to the ab plane": 0.63}, "electron_density_of_states_mass_mₑ": 1.3, "effective_density_of_conduction_states_at_300_K_per_cm3": 3.6e+19, "conduction_bottom_at": "zone-boundary point k = (0, 1, 0)", "distance_to_the_next_conduction_band_eV": 0.36, "hole_mass_mₑ": 1.0, "hole_masses_by_direction_mₑ": {"at 5° from the normal to the ab plane": 1.1, "across that direction": 1.0}, "hole_density_of_states_mass_mₑ": 2.1, "effective_density_of_valence_states_at_300_K_per_cm3": 7.6e+19, "valence_top_at": "Γ", "distance_to_the_next_valence_band_eV": 0.0}, "structure": {"cell": {"a": 7.264, "b": 12.582, "c": 7.29, "beta": 109.43}, "sites": [["Na", "2a", 0, 0, 0], ["Na", "4g", 0, 0.332, 0], ["Nd", "4h", 0, 0.1664, 0.5], ["Ho", "2d", 0, 0.5, 0.5], ["Se", "4i", 0.2553, 0, 0.7369], ["Se", "8j", 0.2411, 0.338, 0.7376]], "relaxed_in": "r²SCAN+rVV10", "starting_structure": "a calculated one from the Alexandria database"}, "ground_state": {"method": "r²SCAN+rVV10", "program": "our DFT code", "energy_above_hull_meV_per_atom": 4, "magnetic_order_without_4f_moments": "none"}, "notes_on_the_results": {"notes": ["Two bands meet at the valence top, to within 5 meV."]}, "run_times": {"this_property": ["Our DFT code, r²SCAN+rVV10 single point with band energies, 6 runs (12 atoms, 36 k-points): from 13 s (bands at 124 k-points) to 44 s (bands at 320 k-points) on 16 vCPUs (Intel Xeon), summing to 2.2 min.", "BoltzTraP2, band interpolation and Boltzmann transport (12 atoms, 6 bands, 699 irreducible k-points): 30 s on 4 vCPUs (AMD EPYC).", "Together these used 37 vCPU-minutes."]}}